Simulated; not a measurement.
{"formula": "Nb6NiPd", "space_group": "I4/mmm", "property": "electric field gradients and quadrupole couplings", "method": {"name": "r²SCAN", "program": "our DFT code", "known_error": "In our tests on 74 crystals, none a known magnet or with a U, 83 quadrupole couplings lay typically 10% from the measured ones, but small ones can be far off, and in four salts with nearly degenerate d orbitals Fe's Mössbauer splittings were mostly 1.6 to 3 times too large."}, "notes": ["The gradients are for atoms at rest. Vzz is the tensor's principal value of largest size. A coupling is the size of eQVzz/h, for the isotope's tabulated quadrupole moment Q (Stone, IAEA, INDC(NDS)-0833, 2021). A site's number counts its element's sites in the structure's order.", "The gradient at Pd is what is left of large parts that cancel. In our repeats of gradients over 0.3 × 10²¹ V/m² that passed our other checks, our DFT code's and VASP's sizes differed by over a quarter at 3 of 36 sites of Pd and 12 of 55 of Pt.", "The gradient at Ni is less sure than the known error says. In our repeats of gradients over 0.3 × 10²¹ V/m² that passed our other checks, our DFT code's and VASP's sizes differed by over a quarter at 17 of 48 sites of Ni and 12 of 44 of Ir, against 4% of all others.", "The gradients are those of the magnetic state, whose order, uneven filling of the orbitals or slight distortion can give a site a gradient or an asymmetry that the structure's symmetry forbids. Where it makes a site's atoms differ, the largest is given. An NQR line leaves out the hyperfine field of that order, which would split it."], "caution": "Some of these results are doubtful; see the notes after them.", "values": {"sites": {"Nb1": {"Vzz_1e21_V_per_m2": 5.75, "asymmetry": 0.0, "Vzz_axis": "along c (along its bonds to Ni and Pd)", "isotope": "93Nb", "quadrupole_coupling_size_MHz": 44.5, "highest_NQR_line_MHz": 7.41}, "Nb2": {"Vzz_1e21_V_per_m2": 4.49, "asymmetry": 0.22, "Vzz_axis": "along c (towards a neighbouring Nb)", "isotope": "93Nb", "quadrupole_coupling_size_MHz": 34.7, "highest_NQR_line_MHz": 5.77}, "Ni": {"Vzz_1e21_V_per_m2": -1.15, "asymmetry": 0.0, "isotope": "61Ni", "quadrupole_coupling_size_MHz": 4.49, "highest_NQR_line_MHz": 2.24}, "Pd": {"Vzz_1e21_V_per_m2": -4.01, "asymmetry": 0.0, "isotope": "105Pd", "quadrupole_coupling_size_MHz": 64.1, "highest_NQR_line_MHz": 19.2}}}, "structure": {"cell": {"a": 4.667, "c": 12.312}, "sites": [["Nb", "4e", 0, 0, 0.2477], ["Nb", "8g", 0, 0.5, 0.124], ["Ni", "2a", 0, 0, 0], ["Pd", "2b", 0, 0, 0.5]], "relaxed_in": "r²SCAN", "starting_structure": "a calculated one from the Alexandria database"}, "ground_state": {"method": "r²SCAN", "program": "our DFT code", "energy_above_hull_meV_per_atom": 109, "magnetic_order": "antiferromagnetic", "kind_of_order_is_decided_in_this_method": false}, "notes_on_the_results": {"notes": ["At Nb1, a coarser mesh of k-points changes the gradient by 8%.", "By Löwdin's projections, Nb1's d orbitals hold 4.43 electrons, and dxy + dx²−y² − (dxz + dyz)/2 − dz² is −0.01, with z along the axis of Vzz; Nb2's d orbitals hold 4.30 electrons, and dxy + dx²−y² − (dxz + dyz)/2 − dz² is +0.02, with z along the axis of Vzz. These counts move charge from anions to cations, so they compare only between sites with like neighbours, and to about 0.03 electron. A positive imbalance makes Vzz more positive, but uneven p orbitals, which aren't counted, often outweigh it.", "At Ni and Pd, a coarser mesh of k-points may change the gradient by up to a quarter, or by 0.04 × 10²¹ V/m² where it is small.", "The remaining notes are on the crystal's structure and ground state.", "The magnetic order is undecided, since the lowest states are too close to rank with confidence. Only some starts reach its moments, and DFT often gives such a metal moments that the real one lacks, so this one's may not be real."]}, "run_times": {"this_property": ["Our DFT code, r²SCAN single point with electric field gradients, 2 runs (16 atoms, spin-polarised): 34 s (324 k-points) and 48 s (726 k-points) on 16 vCPUs (AMD EPYC).", "Our DFT code, r²SCAN single point (16 atoms, 392 k-points, spin-polarised): 45 s on 16 vCPUs (AMD EPYC).", "Together these used 34 vCPU-minutes."]}}